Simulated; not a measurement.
{"formula": "YSc6S8", "space_group": "Fm-3m", "property": "optical response and colour of a metal", "method": {"name": "r²SCAN", "program": "dft", "known_error": "In our tests on 21 metals, its reflectance near 633 nm missed the measured one by 4 percentage points in the median, but by 19 to 28 in copper, TiN and AuAl₂, and in an earlier test by 38 in VN."}, "notes": ["The spectrum is that of independent particles, without local fields or spin–orbit coupling. The free electrons' damping isn't calculated, but taken as 0.1 eV. The transitions between bands are smeared by 0.1 eV, and their lifetimes, which would smooth peaks and dips, are left out.", "A reflectance is a flat surface's at normal incidence, and the colour is that of its mirror reflection in daylight. They and ε are means over polarisations. The film is free-standing and has that mean ε, and the sunlight is AM1.5G. The sphere is far smaller than the wavelength, and a value for a range is a mean over photon energy. The dip is the lowest clear local minimum from 390 to 750 nm, and its place is only rough.", "The lowest plasmon is taken as the first energy at which ε₁ rises through zero with an ε₂ under 2, or under 5 if that zero is sharp. The strongest peak of energy loss can lie far higher."], "values": {"unscreened_plasma_energy_of_free_electrons_eV": 4.47, "lowest_plasmon_eV": 2.2, "interband_onset_eV": null, "width_of_clear_window_above_plasmon_eV": 0.75, "reflectance_percent": {"450 nm": 11, "550 nm": 9, "633 nm": 54, "650 nm": 59}, "permittivity_at_633_nm": {"ε1": -1.8, "ε2": 1.4}, "dip_in_reflectance": {"wavelength_nm": 520, "reflectance_percent": 2}, "interband_ε2": {"0.5 eV": 10, "0.75 eV": 7.3, "1 eV": 2.8, "1.25 eV": 2.2, "1.5 eV": 1.8, "2 eV": 1.0, "3 eV": 1.4, "5 eV": 6.6}, "plasmonic_quality_−ε1/ε2_at_633_nm": 1.3, "colour_CIELAB": {"L*": 51, "a*": 50, "b*": 22, "C*": 55}, "sunlight_absorbed_by_an_opaque_piece_percent": 42, "daylight_through_a_10_nm_film_percent": 91, "absorption_of_a_small_sphere_in_water_um2_per_um3": {"400 to 700 nm": 22, "700 to 1350 nm": 23}, "mean_interband_ε2_from_800_to_2500_nm": 4.6}, "structure": {"cell": {"a": 10.458}, "sites": [["Y", "4a", 0, 0, 0], ["Sc", "24d", 0, 0.25, 0.25], ["S", "8c", 0.25, 0.25, 0.25], ["S", "24e", 0.2576, 0, 0]], "relaxed_in": "r²SCAN", "starting_structure": "a calculated one from the Alexandria database"}, "ground_state": {"method": "r²SCAN", "program": "dft", "energy_above_hull_meV_per_atom": 28, "magnetic_order": "none"}, "notes_on_the_results": {"notes": ["With the transitions between bands, the lowest plasmon lies at 2.20 eV, where the mean ε₁ rises through zero and ε₂, with the free electrons' part, is 0.89.", "Up to 8 eV, the mean ε₂ of the transitions between bands has local peaks of 4.9 at 3.5 eV and 8.7 at 5.3 eV. It is already over 1 at 0.3 eV, the lowest energy that is looked at, so no onset is given. But it falls under 1 higher up. Counting only energies below 5 eV, it stays there longest from 2.04 eV, and that stretch ends at 2.96 eV. It stays under 1 from the plasmon up to 2.96 eV, which is a clear window of 0.75 eV.", "Between 0.5 and 5 eV, a small sphere of it in water absorbs with its most prominent peak at 1.80 eV, where its cross-section for each volume is 110 μm² per μm³ and ε is −3.3 + 1.7i. The sphere's plasmon needs ε₁ near −3.5 and a small ε₂."]}, "run_times": {"this_property": ["r²SCAN single point with independent-particle optics (15 atoms, 6×6×6 k-mesh, 182 bands, k·p interpolation between the k-points): 62 s on 4 vCPUs (AMD EPYC)."]}}